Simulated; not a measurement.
{"material": "PtGa₂ on ZnO(0001)", "family": "contacts to zinc oxide and gallium oxide", "design": {"semiconductor": "ZnO", "face": "(0001)", "contact": "PtGa2"}, "name": "PtGa₂ on ZnO(0001)", "semiconductor": "ZnO", "semiconductor_face": "(0001)", "contact": "PtGa2", "contact_structure": "fluorite type", "contact_space_group": "Fm-3m", "spin": "none, so any magnetic order is left out", "terminating_element": null, "segregated_element": null, "method": "Periodic cells of alternating semiconductor and contact, each with two interfaces and its own orientation of the contact, which takes the strain. The learned potential PET-MAD chose each cell's endings and arrangement. Our DFT code then relaxed all but the semiconductor's middle in r²SCAN (PAW, 480 eV). A barrier joins r²SCAN's Fermi level to the bulk's HSE06 band edges through the electrostatic potential in that middle, with spin–orbit coupling in the valence edge. It is the named face's, and the interface energy is the mean of that face's and the opposite one's. The interface energy is against the bulk semiconductor and the strained contact, whose strain energy is the learned potential's, at the chemical potentials given, which are in the middle of any range that is left free, and against the pure element for any added atoms. That with no reservoir has each cell at the potentials that favour it least, of those that the two crystals allow. A relaxation has settled once its forces are under 0.12 eV/Å and the next step promises under 0.03 eV, or once they are under 0.35 eV/Å and two steps have gained under 0.03 eV.", "check_against_measurements": {"summary": "This method failed its comparison with measurements on such contacts. Against published electron barriers of 28 contacts on ZnO and β-Ga₂O₃, it was 0.57 eV off (root mean square), and 0.28 eV too low on average. The difference between two contacts was 0.75 eV off, which is worse than the 0.25 eV of predicting none, as it makes barriers vary with the metal far more than measured ones do. Compounds and interface energies are unchecked. That comparison came before the search was made to favour stoichiometric faces, and a rerun of most of its cases was still worse than predicting none. The calculated gaps of ZnO and β-Ga₂O₃ are only 2.50 and 4.19 eV, against a measured 3.35 (as quoted in Allen's thesis, University of Canterbury, 2008) and 4.88 (as quoted by Mock et al., Physical Review B 96, 245205, 2017), so hole barriers are probably too low. So these values are this method's, and aren't known to be a real contact's.", "properties": {}}, "notes": ["on this polar face the barrier is rough, as the potential's slope in the semiconductor's middle is followed in a straight line to the face", "every interface is clean and at 0 K; the search lets the outer 3 to 4 Å of each crystal mix, which for a reactive metal can take up most or all of the contact, as that may be only 11 Å thick", "the search is short and can miss the lowest arrangement, and the barriers have no image lowering or band bending", "the k-mesh is shifted to leave out the zone's centre, so states at a band's very edge aren't sampled; a negative barrier means that the Fermi level lies in the band, and its size is rough", "VASP supplied the band edges' small steps from the k-mesh to the true extrema, and the spin–orbit shift", "in choosing the cells, any more or less O than a stoichiometric face has was priced at whichever end of the semiconductor's range of chemical potentials favours it least", "the search could add or remove outer atoms, so the element that meets the contact needn't be the one that usually ends this face"], "caution": "Some of these results are doubtful; see the notes after them.", "electron_barrier_eV": 0.0, "hole_barrier_eV": 2.49, "hse06_band_gap_eV": 2.5, "interface_energy_J_per_m2": 0.97, "interface_energy_with_no_reservoir_J_per_m2": 0.97, "values_are": "means over the cells", "cells_without_a_result": 0, "barrier_standard_error_eV": 0.27, "barrier_standard_error_is": "from the 0.27 eV by which such a contact's cells usually scatter", "chemical_potentials_against_the_elements_eV": {"Zn": -1.64, "O": -1.64, "Pt": -0.95, "Ga": -0.47}, "cells": [{"contact_face": "(111)", "contact_strains_percent": [2.1, 2.1], "area_angstrom2": 63.6, "formula": "Ga32O63Pt16Zn63", "electron_barrier_eV": 0.0, "hole_barrier_eV": 2.49, "interface_energy_J_per_m2": 0.97, "rough_electron_barrier_at_the_opposite_face_eV": 0.53, "k_mesh": [4, 4, 1], "largest_force_eV_per_angstrom": 0.086, "relaxation_settled": true, "thickest_mixed_layer_angstrom": 2.3, "contact_atoms": 48, "contact_atoms_over_3.6_angstrom_from_the_semiconductors": 25, "structure_from_the_learned_potential": {"lattice_angstrom": [[-1.619, 8.415, 0.0], [-6.478, -5.61, 0.0], [-3.739, -4.238, 36.368]], "species": ["Ga", "Ga", "Ga", "Ga", "Pt", "Pt", "Pt", "Pt", "Ga", "Ga", "Ga", "Ga", "O", "O", "O", "O", "O", "O", "O", "Zn", "Zn", "Zn", "Zn", "Zn", "Zn", "Zn", "O", "O", "O", "O", "O", "O", "O", "Zn", "Zn", "Zn", "Zn", "Zn", "Zn", "Zn", "O", "O", "O", "O", "O", "O", "O", "Zn", "Zn", "Zn", "Zn", "Zn", "Zn", "Zn", "O", "O", "O", "O", "O", "O", "O", "Zn", "Zn", "Zn", "Zn", "Zn", "Zn", "Zn", "O", "O", "O", "O", "O", "O", "O", "Zn", "Zn", "Zn", "Zn", "Zn", "Zn", "Zn", "O", "O", "O", "O", "O", "O", "O", "Zn", "Zn", "Zn", "Zn", "Zn", "Zn", "Zn", "O", "O", "O", "O", "O", "O", "O", "Zn", "Zn", "Zn", "Zn", "Zn", "Zn", "Zn", "Zn", "Zn", "O", "O", "Zn", "O", "O", "O", "O", "Zn", "Zn", "Zn", "O", "Zn", "O", "Zn", "Zn", "O", "O", "Zn", "O", "O", "O", "O", "Zn", "Zn", "Ga", "Zn", "Ga", "Ga", "Ga", "Zn", "Pt", "Pt", "Pt", "Pt", "Ga", "Ga", "Ga", "Ga", "Ga", "Ga", "Ga", "Ga", "Pt", "Pt", "Pt", "Pt", "Ga", "Ga", "Ga", "Ga", "Ga", "Ga", "Ga", "Ga", "Pt", "Pt", "Pt", "Pt", "Ga", "Ga", "Ga", "Ga"], "cartesian_positions_angstrom": [[-5.955, 4.042, -14.261], [-5.181, -0.236, -14.256], [-2.941, 6.855, -13.788], [-2.172, 2.547, -13.636], [-6.893, 1.677, -13.723], [-6.19, -2.619, -13.671], [-3.65, 4.564, -13.161], [-3.011, 0.186, -13.005], [-0.302, 0.659, -12.664], [-4.69, 2.214, -12.621], [-3.996, -2.253, -12.546], [-0.894, 5.032, -12.621], [-6.621, -0.089, -10.848], [-4.662, -2.7, -10.772], [-0.038, 0.153, -10.807], [-4.871, 2.65, -10.755], [-3.244, 0.015, -10.733], [-3.222, 5.586, -10.701], [-1.587, 2.827, -10.64], [-6.605, 1.82, -10.221], [-6.389, -3.561, -10.13], [-4.776, 4.572, -10.13], [-1.631, -0.96, -10.171], [-4.91, -0.82, -10.111], [-3.119, 1.848, -10.065], [-1.722, 4.612, -9.96], [-6.502, 1.856, -8.242], [-6.436, -3.719, -8.16], [-4.858, 4.645, -8.162], [-4.873, -0.911, -8.16], [-1.615, -0.93, -8.182], [-3.238, 1.866, -8.104], [-1.622, 4.679, -8.028], [-8.095, 2.817, -7.546], [-4.888, 2.776, -7.526], [-1.598, 2.779, -7.483], [-3.268, 5.626, -7.496], [-3.229, -0.01, -7.507], [-4.828, -2.79, -7.513], [-6.478, 0.027, -7.481], [-4.852, -2.8, -5.545], [-6.474, 0.009, -5.522], [-3.238, -0.003, -5.539], [-4.869, 2.802, -5.553], [0.002, 0.003, -5.57], [-1.616, 2.797, -5.515], [-3.247, 5.617, -5.528], [-6.468, -3.744, -4.903], [-1.624, 4.674, -4.906], [-4.856, -0.935, -4.897], [-6.486, 1.879, -4.896], [-1.613, -0.928, -4.902], [-3.248, 1.869, -4.905], [-4.86, 4.668, -4.902], [-6.478, -3.74, -2.929], [-1.619, 4.675, -2.929], [-4.858, -0.935, -2.929], [-6.478, 1.87, -2.929], [-1.619, -0.935, -2.929], [-3.239, 1.87, -2.929], [-4.858, 4.675, -2.929], [-4.858, -2.805, -2.296], [-6.478, 0.0, -2.296], [-3.239, 0.0, -2.296], [-4.858, 2.805, -2.296], [0.0, 0.0, -2.296], [-1.619, 2.805, -2.296], [-3.239, 5.61, -2.296], [-4.858, -2.805, -0.316], [-6.478, 0.0, -0.316], [-3.239, 0.0, -0.316], [-4.858, 2.805, -0.316], [0.0, 0.0, -0.316], [-1.619, 2.805, -0.316], [-3.239, 5.61, -0.316], [-6.478, -3.74, 0.316], [-1.619, 4.675, 0.316], [-4.858, -0.935, 0.316], [-6.478, 1.87, 0.316], [-1.619, -0.935, 0.316], [-3.239, 1.87, 0.316], [-4.858, 4.675, 0.316], [-6.478, -3.74, 2.296], [-1.619, 4.675, 2.296], [-4.858, -0.935, 2.296], [-6.478, 1.87, 2.296], [-1.619, -0.935, 2.296], [-3.239, 1.87, 2.296], [-4.858, 4.675, 2.296], [-4.858, -2.805, 2.929], [-6.478, 0.0, 2.929], [-3.239, 0.0, 2.929], [-4.858, 2.805, 2.929], [0.0, 0.0, 2.929], [-1.619, 2.805, 2.929], [-3.239, 5.61, 2.929], [-4.851, -2.802, 4.923], [-6.486, 0.001, 4.924], [-3.224, 0.008, 4.916], [-4.855, 2.8, 4.918], [-0.005, -0.016, 4.914], [-1.627, 2.801, 4.916], [-3.244, 5.62, 4.915], [-6.482, -3.753, 5.484], [-1.638, 4.671, 5.513], [-4.847, -0.92, 5.499], [-6.476, 1.877, 5.528], [-1.622, -0.938, 5.552], [-3.243, 1.866, 5.544], [-4.846, 4.666, 5.526], [-3.222, 0.011, 8.183], [-4.852, 2.804, 8.16], [-6.47, -3.771, 7.472], [-1.67, 4.648, 7.51], [-4.859, -2.788, 7.976], [-6.473, 1.887, 7.532], [-1.62, -0.939, 7.554], [-4.838, -0.893, 7.498], [-4.841, 4.663, 7.524], [-6.515, -0.012, 8.014], [-3.252, 5.616, 8.183], [-1.59, 2.776, 8.079], [-3.237, 1.871, 7.547], [-6.481, -5.616, 8.14], [-4.936, -2.731, 9.954], [-4.976, -0.796, 10.651], [-4.972, 4.758, 10.795], [-6.653, -0.071, 9.987], [-3.305, 5.621, 10.198], [-3.143, 1.921, 10.885], [-6.448, -5.558, 10.17], [-1.423, 2.664, 10.098], [-4.853, 2.806, 10.184], [-3.228, 0.058, 10.195], [-6.509, 1.731, 10.754], [-1.724, 4.52, 10.754], [-6.296, -3.753, 10.808], [-1.65, -0.915, 11.01], [-5.006, 2.841, 12.721], [-4.095, -1.324, 12.962], [-1.871, 5.672, 13.041], [-1.081, 1.409, 13.098], [-5.0, -3.67, 13.06], [-5.826, 0.503, 13.122], [-2.677, 3.334, 13.318], [-1.775, -0.926, 13.68], [-4.364, 5.121, 14.323], [-6.632, -1.85, 13.947], [-7.378, 2.43, 13.909], [-3.49, 1.003, 14.276], [-5.308, -3.747, 15.72], [-2.375, -1.002, 16.131], [-6.138, 0.46, 15.731], [-3.084, 3.232, 15.937], [-7.93, 2.295, 16.348], [-4.658, 5.062, 16.901], [-7.038, -1.9, 16.435], [-3.869, 0.94, 16.858], [-4.79, -1.463, 17.524], [-1.314, 1.406, 17.154], [-5.666, 2.73, 17.48], [-2.112, 5.577, 17.166], [-8.349, 2.229, 18.958], [-5.466, 4.965, 19.307], [-7.54, -2.007, 18.998], [-4.635, 0.737, 19.276], [-2.876, 5.46, 19.554], [-6.124, 2.65, 20.103], [-2.06, 1.234, 19.55], [-5.331, -1.575, 20.159], [-6.312, -3.918, 20.854], [-2.778, -1.073, 20.302], [-7.066, 0.277, 20.719], [-3.568, 3.132, 20.235]]}, "structure_relaxed_in_r2scan": {"lattice_angstrom": [[-1.619, 8.415, 0.0], [-6.478, -5.61, 0.0], [-3.63, -4.25, 36.378]], "species": ["Ga", "Ga", "Ga", "Ga", "Pt", "Pt", "Pt", "Pt", "Ga", "Ga", "Ga", "Ga", "O", "O", "O", "O", "O", "O", "O", "Zn", "Zn", "Zn", "Zn", "Zn", "Zn", "Zn", "O", "O", "O", "O", "O", "O", "O", "Zn", "Zn", "Zn", "Zn", "Zn", "Zn", "Zn", "O", "O", "O", "O", "O", "O", "O", "Zn", "Zn", "Zn", "Zn", "Zn", "Zn", "Zn", "O", "O", "O", "O", "O", "O", "O", "Zn", "Zn", "Zn", "Zn", "Zn", "Zn", "Zn", "O", "O", "O", "O", "O", "O", "O", "Zn", "Zn", "Zn", "Zn", "Zn", "Zn", "Zn", "O", "O", "O", "O", "O", "O", "O", "Zn", "Zn", "Zn", "Zn", "Zn", "Zn", "Zn", "O", "O", "O", "O", "O", "O", "O", "Zn", "Zn", "Zn", "Zn", "Zn", "Zn", "Zn", "Zn", "Zn", "O", "O", "Zn", "O", "O", "O", "O", "Zn", "Zn", "Zn", "O", "Zn", "O", "Zn", "Zn", "O", "O", "Zn", "O", "O", "O", "O", "Zn", "Zn", "Ga", "Zn", "Ga", "Ga", "Ga", "Zn", "Pt", "Pt", "Pt", "Pt", "Ga", "Ga", "Ga", "Ga", "Ga", "Ga", "Ga", "Ga", "Pt", "Pt", "Pt", "Pt", "Ga", "Ga", "Ga", "Ga", "Ga", "Ga", "Ga", "Ga", "Pt", "Pt", "Pt", "Pt", "Ga", "Ga", "Ga", "Ga"], "cartesian_positions_angstrom": [[-5.969, 4.06, -14.216], [-5.189, -0.237, -14.185], [-2.91, 6.872, -13.807], [-2.174, 2.581, -13.618], [-6.861, 1.694, -13.706], [-6.197, -2.632, -13.649], [-3.635, 4.599, -13.169], [-2.991, 0.195, -13.023], [-0.352, 0.642, -12.669], [-4.656, 2.229, -12.627], [-3.988, -2.256, -12.566], [-0.928, 5.027, -12.627], [-6.628, -0.101, -10.852], [-4.653, -2.698, -10.778], [-0.035, 0.152, -10.816], [-4.865, 2.639, -10.756], [-3.244, 0.016, -10.686], [-3.22, 5.591, -10.635], [-1.581, 2.819, -10.603], [-6.605, 1.811, -10.247], [-6.375, -3.564, -10.141], [-4.776, 4.566, -10.13], [-1.637, -0.957, -10.162], [-4.91, -0.822, -10.12], [-3.122, 1.846, -10.054], [-1.717, 4.608, -9.949], [-6.504, 1.853, -8.249], [-6.431, -3.722, -8.156], [-4.863, 4.64, -8.15], [-4.878, -0.914, -8.15], [-1.612, -0.928, -8.155], [-3.24, 1.869, -8.079], [-1.62, 4.675, -8.003], [-8.089, 2.817, -7.554], [-4.895, 2.772, -7.532], [-1.592, 2.775, -7.491], [-3.269, 5.623, -7.509], [-3.232, -0.013, -7.517], [-4.828, -2.788, -7.518], [-6.477, 0.03, -7.487], [-4.852, -2.8, -5.537], [-6.473, 0.01, -5.515], [-3.238, -0.005, -5.533], [-4.871, 2.8, -5.545], [0.004, 0.002, -5.562], [-1.614, 2.794, -5.508], [-3.248, 5.615, -5.523], [-6.467, -3.744, -4.911], [-1.624, 4.674, -4.919], [-4.855, -0.934, -4.906], [-6.486, 1.878, -4.903], [-1.613, -0.928, -4.913], [-3.246, 1.868, -4.917], [-4.859, 4.668, -4.911], [-6.478, -3.74, -2.929], [-1.619, 4.675, -2.929], [-4.858, -0.935, -2.929], [-6.478, 1.87, -2.929], [-1.619, -0.935, -2.929], [-3.239, 1.87, -2.929], [-4.858, 4.675, -2.929], [-4.858, -2.805, -2.296], [-6.478, 0.0, -2.296], [-3.239, 0.0, -2.296], [-4.858, 2.805, -2.296], [0.0, 0.0, -2.296], [-1.619, 2.805, -2.296], [-3.239, 5.61, -2.296], [-4.858, -2.805, -0.316], [-6.478, 0.0, -0.316], [-3.239, 0.0, -0.316], [-4.858, 2.805, -0.316], [0.0, 0.0, -0.316], [-1.619, 2.805, -0.316], [-3.239, 5.61, -0.316], [-6.478, -3.74, 0.316], [-1.619, 4.675, 0.316], [-4.858, -0.935, 0.316], [-6.478, 1.87, 0.316], [-1.619, -0.935, 0.316], [-3.239, 1.87, 0.316], [-4.858, 4.675, 0.316], [-6.478, -3.74, 2.296], [-1.619, 4.675, 2.296], [-4.858, -0.935, 2.296], [-6.478, 1.87, 2.296], [-1.619, -0.935, 2.296], [-3.239, 1.87, 2.296], [-4.858, 4.675, 2.296], [-4.858, -2.805, 2.929], [-6.478, 0.0, 2.929], [-3.239, 0.0, 2.929], [-4.858, 2.805, 2.929], [0.0, 0.0, 2.929], [-1.619, 2.805, 2.929], [-3.239, 5.61, 2.929], [-4.852, -2.803, 4.909], [-6.486, -0.001, 4.912], [-3.224, 0.006, 4.903], [-4.857, 2.799, 4.906], [-0.006, -0.018, 4.9], [-1.628, 2.8, 4.903], [-3.247, 5.619, 4.902], [-6.481, -3.755, 5.49], [-1.639, 4.672, 5.518], [-4.846, -0.92, 5.508], [-6.478, 1.877, 5.537], [-1.623, -0.937, 5.562], [-3.244, 1.866, 5.552], [-4.848, 4.666, 5.533], [-3.223, 0.015, 8.21], [-4.859, 2.801, 8.179], [-6.47, -3.777, 7.458], [-1.675, 4.65, 7.495], [-4.862, -2.786, 8.0], [-6.48, 1.881, 7.516], [-1.623, -0.937, 7.544], [-4.837, -0.892, 7.485], [-4.848, 4.661, 7.509], [-6.514, -0.017, 8.04], [-3.259, 5.616, 8.198], [-1.591, 2.776, 8.089], [-3.242, 1.87, 7.531], [-6.481, -5.62, 8.17], [-4.939, -2.718, 9.958], [-4.98, -0.781, 10.709], [-4.99, 4.757, 10.812], [-6.661, -0.083, 9.988], [-3.33, 5.624, 10.183], [-3.134, 1.945, 10.903], [-6.447, -5.571, 10.173], [-1.419, 2.666, 10.072], [-4.862, 2.798, 10.167], [-3.227, 0.075, 10.195], [-6.514, 1.708, 10.8], [-1.744, 4.505, 10.774], [-6.293, -3.75, 10.819], [-1.664, -0.921, 11.031], [-5.013, 2.856, 12.707], [-4.114, -1.308, 13.01], [-1.874, 5.692, 13.007], [-1.078, 1.399, 13.073], [-5.01, -3.677, 13.073], [-5.832, 0.512, 13.149], [-2.679, 3.331, 13.278], [-1.787, -0.94, 13.724], [-4.367, 5.115, 14.318], [-6.667, -1.864, 13.99], [-7.392, 2.405, 13.912], [-3.476, 1.002, 14.276], [-5.322, -3.766, 15.765], [-2.379, -1.01, 16.17], [-6.129, 0.45, 15.768], [-3.062, 3.231, 15.896], [-7.943, 2.289, 16.354], [-4.658, 5.048, 16.94], [-7.008, -1.895, 16.486], [-3.855, 0.977, 16.904], [-4.754, -1.444, 17.522], [-1.326, 1.415, 17.171], [-5.684, 2.742, 17.445], [-2.126, 5.566, 17.157], [-8.348, 2.22, 18.956], [-5.446, 4.995, 19.331], [-7.516, -2.011, 19.029], [-4.621, 0.749, 19.3], [-2.862, 5.45, 19.586], [-6.124, 2.666, 20.075], [-2.056, 1.23, 19.598], [-5.318, -1.559, 20.184], [-6.274, -3.92, 20.846], [-2.773, -1.07, 20.334], [-7.054, 0.284, 20.72], [-3.586, 3.133, 20.241]]}}], "notes_on_the_results": {"notes": ["at electron barriers under 0.37 eV the Fermi level is inside r²SCAN's own conduction band, whose electrons may hold the barrier up", "in its cell the two crystals have mixed, so the interface isn't abrupt: the barrier there is that of the mixed layer found, and not of the contact's own crystal and face, and the interface energy includes the heat of that reaction, as far as this thin cell and short search let it go"]}, "run_times": ["structure search with the learned potential PET-MAD (174 atoms): 1,143 s on 16 vCPUs (AMD EPYC).", "r²SCAN relaxation in our DFT code (174 atoms): 124 s on 16 vCPUs (AMD EPYC).", "r²SCAN single point in our DFT code (174 atoms): 1,053 s on 16 vCPUs (AMD EPYC)."]}